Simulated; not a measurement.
{"formula": "Li4TlSbO6", "space_group": "C2/m", "property": "band gap", "method": {"name": "HSE06, without phonons or spin–orbit coupling, but for the values that name the coupling", "program": "dft", "known_error": "In our tests on 31 oxides and halides of Zn, Cd, Ga, In, Ge, Sn or Sb, HSE06's gap was nearly always narrower than the measured one, by 0.55 eV on average."}, "notes": ["The change that spin–orbit coupling makes to the gap is from HSE06 made self-consistent with it.", "Coordinates of k are in the reciprocal axes of the conventional cell."], "values": {"band_gap_eV": 2.81, "gap_type": "indirect", "valence_top_at": "zone-boundary point k = (0, 1, 0)", "conduction_bottom_at": "Γ", "least_direct_gap_eV": 3.15, "least_direct_gap_at": "Γ", "band_gap_with_spin_orbit_eV": 2.8, "least_direct_gap_with_spin_orbit_eV": 3.14}, "structure": {"cell": {"a": 5.308, "b": 9.141, "c": 5.262, "beta": 107.08}, "sites": [["Li", "4g", 0, 0.3401, 0], ["Li", "4h", 0, 0.1709, 0.5], ["Tl", "2a", 0, 0, 0], ["Sb", "2d", 0, 0.5, 0.5], ["O", "4i", 0.2664, 0, 0.7307], ["O", "8j", 0.2211, 0.3441, 0.7315]], "relaxed_in": "r²SCAN", "starting_structure": "a calculated one, made by putting other elements into a structure from the Materials Project or the Crystallography Open Database and relaxing it with the learned potential PET-OMat"}, "ground_state": {"method": "r²SCAN", "program": "dft", "energy_above_hull_meV_per_atom": 20, "band_gap_eV": 1.93, "band_gap_with_spin_orbit_eV": 1.93, "magnetic_order": "none"}, "run_times": {"this_property": ["HSE06 single point with band energies, 2 runs (12 atoms, bands at 1 k-point): 9 s (30 k-points) and 14 s (80 k-points) on 16 vCPUs (Intel Xeon).", "HSE06+SOC single point with band energies (12 atoms, 30 k-points, bands at 1 k-point): 26 s on 16 vCPUs (Intel Xeon).", "Together these used 13 vCPU-minutes."]}}